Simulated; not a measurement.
{"formula": "Ba3ZrV2O9", "space_group": "C2", "property": "magnetic ordering temperature, exchange couplings and magnons", "method": {"name": "r²SCAN+U (U = 1 eV on V) fit to collinear orders' energies, with a classical Monte Carlo", "program": "The DFT code and UppASD 6.0.2", "known_error": "On oxides and fluorides with a U it was mostly too low, and came within a quarter of the measured ordering temperature for 7 of 9 in our first test but only 1 of 11 in a second, where it gave 0.1 to 2 times the measured one, and it was far too high for a ferromagnetic iodide."}, "notes": ["These values belong to the calculated collinear order, which may well not be the real one, and another order would have others.", "The couplings are from the energies of collinear orders, with the relaxed crystal held. 19 runs were made, in cells of up to 60 atoms. The k-meshes have 12 to 24 points.", "The model leaves out anisotropy, which can hold a collinear order against a small gain.", "The Curie–Weiss temperature is much rougher than an ordering temperature, and can have the wrong sign where couplings compete.", "A coupling's neighbours are the number of such pairs that an atom of its first site has, on average.", "With the same couplings, quantum spins S would have mean-field and Curie–Weiss temperatures (S + 1)/S times as large as these classical ones.", "With a U the couplings and magnons may still be too strong. Classical spins order too low, which can hide that in the temperature.", "The remaining notes are on the crystal's structure and ground state.", "r²SCAN+U can choose the wrong magnetic order, or give one to a crystal that really has none.", "A U can give moments to a compound with one d electron that really has none, as it does the metal SrVO₃, and VO₂, whose ions really pair.", "With a U, an order of the d orbitals can distort a crystal far more than it really does."], "caution": "Some of these results are doubtful; see the notes after them.", "values": {"neel_temperature_K": null, "mean_field_temperature_K": null, "curie_weiss_temperature_K": 22, "model_keeps_the_order": false, "magnon_bandwidth_meV": null, "mean_spins_with_what_they_induce_μB": {"V": 1.0}, "chief_couplings": [{"pair": "V–V", "distance_Å": 4.01, "neighbours": 1, "spins": "parallel", "J_meV": 6.65}, {"pair": "V–V", "distance_Å": 4.05, "neighbours": 2, "spins": "opposed", "J_meV": 3.13}, {"pair": "V–V", "distance_Å": 5.74, "neighbours": 2, "spins": "opposed", "J_meV": -4.28}, {"pair": "V–V", "distance_Å": 5.78, "neighbours": 2, "spins": "parallel", "J_meV": 0.61}]}, "structure": {"cell": {"a": 9.952, "b": 5.704, "c": 7.016, "beta": 90.56}, "sites": [["Ba", "2a", 0, 0, 0], ["Ba", "4c", 0.1667, 0.4995, 0.3278], ["Zr", "2b", 0, 0.9982, 0.5], ["V", "4c", 0.1635, 0.4904, 0.8353], ["O", "2a", 0, 0.507, 0], ["O", "4c", 0.0841, 0.2593, 0.6739], ["O", "4c", 0.089, 0.7409, 0.6792], ["O", "4c", 0.1715, 0, 0.3305], ["O", "4c", 0.2459, 0.2852, 0.9919]], "relaxed_in": "r²SCAN+U (U = 1 eV on V)", "starting_structure": "a calculated one from the Alexandria database"}, "ground_state": {"method": "r²SCAN+U", "program": "dft", "energy_above_hull_meV_per_atom": 45, "magnetic_order": "antiferromagnetic"}, "notes_on_the_results": {"notes": ["They are fitted to E = −Σ J e·e over pairs of unit vectors, so a positive J favours parallel spins. There are 7 couplings, out to 5.8 Å, which take in those of longer bonds. Of the couplings, 3 are too small to tell from none, and taken as none. The fit misses the energies by 0.29 meV per spin, where those energies span 17 meV per spin. So large a misfit could hide weak couplings that matter, so the results are rough.", "All of one atom's couplings add up to: V +10.2 meV. In such a sum each counts as positive where it favours this order. In the model, parallel spins lie 2.3 meV per spin above this order, with the structure held.", "Cooled in UppASD, the model ends in a spiral or canted state, 1.0 meV per spin below this order. That gain is 16.6% of the cooled state's energy. In that state the V–V pairs at 4.01 Å that are parallel in this order have a mean cosine of +0.40, and the V–V pairs at 4.05 Å that are opposed in this order have a mean cosine of +0.30.", "In a classical Monte Carlo (UppASD) the cooled state orders at 16 K, against 47 K in mean field. Since that state isn't the collinear order that was calculated, neither of its temperatures is given as a value.", "The remaining notes are on the crystal's structure and ground state.", "The crystal's relaxation began in space group P-3m1 with 15 atoms in the primitive cell, and didn't keep that symmetry.", "The lowest calculated mixture of competing phases rests on the fitted energy of V, with which that metal's compounds are usually off by 0.1 eV for each of its atoms, and seldom by over 0.3. Alloys and other metal-rich compounds of V are left out in r²SCAN+U, and one of them might lower the mixture."]}, "run_times": {"this_property": ["r²SCAN+U single point, 19 runs (spin-polarised): from 14 s (30 atoms, 24 k-points) to 46 s (60 atoms, 12 k-points) on 16 vCPUs (AMD EPYC), summing to 10 min.", "UppASD, classical Heisenberg Monte Carlo temperature scan with the model's ground state (4 spins and 14 couplings per cell, supercells of some thousands of spins): 26 s on 16 vCPUs (Intel Xeon).", "Together these used 2.9 vCPU-hours."]}}